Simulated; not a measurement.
{"material": "P4/mcc NbTe₄(100) on Pm-3n V₃Sb(110)", "family": "joints between two conductors", "design": {"substrate": "V3Sb", "film": "NbTe4", "fit": 1}, "method": "One abrupt interface between two stoichiometric slabs in vacuum, at 0 K, with the film strained to the substrate. Indices are on the axes of each space group's standard setting. Each crystal was relaxed beforehand in r²SCAN+rVV10 in VASP. The learned potential PET-MAD ranked its faces and endings, and with D3 chose the arrangement, and but for magnetic metals and some other magnets set the film's thinning and inner displacements and each slab's far face, which DFT holds as they are. r²SCAN+rVV10 in our DFT code (PAW, 480 eV, dipole correction) relaxed up to 6 Å on each side of the interface, and the same atoms of each slab alone, for up to three pairs of endings. The values are those of the pair with the highest work of separation less the cost of its two cuts, which is the potential's less what the bare slabs gain in DFT.", "check_against_measurements": {"summary": "The works were compared with published values for 30 pairs. The 6 pairs of solid elements, whose values rest on estimated surface energies, were 0.27 J/m² off (root mean square), but the 24 of a metal on a carbide, nitride or boride, mostly measured as liquid drops and then raised by 28% (the median by which the solid metals' calculated surface energies exceed their liquids' measured surface tensions), were 1.3 J/m² too high on average, and their differences hardly beat predicting none (1.15 against 1.26 J/m²). The work functions of 41 faces, nearly all of elements, were 0.31 eV off, and 0.11 eV too low on average. Works between other compounds, and the distance, are unchecked. About a fifth of the library was added after this comparison: most of its magnets, ordered alloys and semimetals, every crystal of over 24 atoms, and those with Pr, Nd or a noble gas.", "properties": {"work of separation": {"bar": "missed, with an error in a change of 1.18 J/m², against a bar of 0.45 and 1.44 for predicting no change", "least_change_taken_as_resolved": "1.45 J/m²"}, "contact potential": {"bar": "missed, with an error in a change of 0.41 eV, against a bar of 0.30 and 0.82 for predicting no change", "least_change_taken_as_resolved": "0.45 eV"}}}, "warnings": ["Nothing tests how far the two crystals would react in time, or whether this interface could be grown. Other faces, endings or oxygen contents can give very different values."], "caution": "Some of these results are doubtful; see the notes after them.", "substrate": {"formula": "V3Sb", "space_group": "Pm-3n", "lattice_lengths_A": [4.899, 4.899, 4.899], "face": "(110)", "cells_in_the_ending": 1, "outer_planes_before_relaxing": "V₂, V₂ at 0.9 Å, V₂ at 1.7 Å, Sb₂ at 2.6 Å", "on_the_relaxed_bare_face": "each element's outermost atom lies at a depth of 0.0 Å for V and 2.9 Å for Sb", "bare_work_function_eV": 3.8}, "film": {"formula": "NbTe4", "space_group": "P4/mcc", "lattice_lengths_A": [6.55, 6.55, 6.895], "face": "(100)", "cells_in_the_ending": 1, "outer_planes_before_relaxing": "Te₂, Te₂ at 1.2 Å, Nb₂ at 2.1 Å", "on_the_relaxed_bare_face": "each element's outermost atom lies at a depth of 0.0 Å for Te and 2.2 Å for Nb", "note": "The lattice lengths are the unstrained crystal's, and the bare levels the strained film's.", "bare_work_function_eV": 4.88}, "fit": "3 cells of NbTe₄(100) on 4 of V₃Sb(110), with [001] along [1-10], in 135.7 Å² and 188 atoms; the film is strained by +0.5% and −0.3% in the plane and +0.1% along its normal", "values": {"work_of_separation_J_per_m2": 3.11, "shortest_distance_across_A": 2.58, "contact_potential_eV": 1.08}, "standard_errors": {}, "definitions": {"work_of_separation_J_per_m2": "The energy to part the interface into two relaxed slabs, with the film still strained.", "shortest_distance_across_A": "The shortest distance between an atom of the substrate and one of the film.", "contact_potential_eV": "The film's work function less the substrate's, on the bare faces that join."}, "search": ["the learned potential PET-MAD, with D3's dispersion, relaxed 30 placings of 3 pairs of endings, and has a work of separation of 3.40 J/m² for this one", "V₃Sb ends, before relaxing and in one cell of its face, in V₂, V₂ at 0.9 Å, V₂ at 1.7 Å, Sb₂ at 2.6 Å", "NbTe₄ ends, before relaxing and in one cell of its face, in Te₂, Te₂ at 1.2 Å, Nb₂ at 2.1 Å"], "other_endings": ["in the same DFT with V₃Sb ending in Sb, V₂ at 0.9 Å, V₂ at 1.7 Å, V₂ at 2.6 Å (the cut goes through a plane of Sb₂, and leaves it partly filled, with Sb), which ranks 1.12 J/m² behind: contact potential +0.39 eV and work of separation 2.01 J/m², with a bare work function of 4.49 eV for V₃Sb and Te–V nearest across (its joined cell's furthest atom, of Te, moved 4.71 Å; less sure, for a rearranged joined cell, the start of a reaction or of mixing and a slab that may have changed form)"], "bonding": "shortest distance across 2.58 Å (Te–V, the film's atom first); contacts within 1.17 times their covalent radii and 0.7 Å of both atoms' shortest: Te–V 36.1 per nm² at 2.58–3.17 Å", "structure": {"cell_A": [[0.0, 6.928, 0.0], [-19.594, 0.0, 0.0], [0.0, 0.0, 38.4]], "symbols": "Sb Sb V V V V V V Sb Sb V V V V V V Sb Sb V V V V V V Sb Sb V V V V V V Sb Sb V V V V V V Sb Sb V V V V V V Sb Sb V V V V V V Sb Sb V V V V V V Sb Sb V V V V V V Sb Sb V V V V V V Sb Sb V V V V V V Sb Sb V V V V V V Sb Sb V V V V V V Sb Sb V V V V V V Sb Sb V V V V V V Sb Sb V V V V V V Te Te Te Te Nb Nb Te Te Te Te Te Te Te Te Nb Nb Te Te Te Te Te Te Te Te Nb Nb Te Te Te Te Te Te Te Te Nb Nb Te Te Te Te Te Te Te Te Nb Nb Te Te Te Te Te Te Te Te Nb Nb Te Te Te Te", "substrate_atoms": 128, "positions_from_the_learned_potential_A": [[-14.7, 0.01, 6.74], [-12.25, 3.45, 6.75], [-12.25, 6.1, 7.66], [-14.7, 4.29, 7.65], [-13.47, 1.73, 8.54], [-11.02, 1.73, 8.54], [-12.25, 4.38, 9.32], [-14.7, 6.01, 9.32], [-14.7, 3.47, 10.23], [-12.25, 6.93, 10.23], [-12.25, 2.59, 11.07], [-14.7, 0.88, 11.07], [-13.47, 5.2, 11.94], [-11.02, 5.2, 11.94], [-12.25, 0.87, 12.8], [-14.7, 2.6, 12.8], [-14.7, 0.0, 13.67], [-12.25, 3.46, 13.67], [-12.25, 6.06, 14.49], [-14.7, 4.34, 14.49], [-13.47, 1.74, 15.33], [-11.01, 1.75, 15.36], [-12.25, 4.38, 16.23], [-14.69, 6.03, 16.23], [-14.67, 3.4, 17.05], [-12.28, 0.09, 17.04], [-12.23, 2.61, 18.0], [-14.71, 0.87, 18.02], [-13.46, 5.23, 18.63], [-10.95, 5.37, 18.61], [-12.44, 0.9, 19.69], [-14.48, 2.56, 19.66], [-9.8, 0.01, 6.74], [-7.35, 3.45, 6.75], [-7.35, 6.1, 7.66], [-9.8, 4.29, 7.65], [-8.57, 1.73, 8.54], [-6.12, 1.73, 8.54], [-7.35, 4.38, 9.32], [-9.8, 6.01, 9.32], [-9.8, 3.47, 10.23], [-7.35, 6.93, 10.23], [-7.35, 2.59, 11.07], [-9.8, 0.88, 11.07], [-8.57, 5.2, 11.94], [-6.12, 5.2, 11.94], [-7.35, 0.87, 12.8], [-9.8, 2.6, 12.8], [-9.8, 0.0, 13.67], [-7.35, 3.46, 13.67], [-7.34, 6.07, 14.51], [-9.8, 4.35, 14.49], [-8.58, 1.75, 15.36], [-6.12, 1.73, 15.36], [-7.34, 4.37, 16.24], [-9.83, 6.1, 16.24], [-9.8, 3.51, 17.05], [-7.4, 0.06, 17.07], [-7.44, 2.58, 18.02], [-9.84, 0.95, 17.98], [-8.58, 5.23, 18.9], [-6.27, 5.14, 18.53], [-7.47, 0.83, 19.69], [-9.72, 2.74, 19.61], [-4.9, 0.01, 6.74], [-2.45, 3.45, 6.75], [-2.45, 6.1, 7.66], [-4.9, 4.29, 7.65], [-3.68, 1.73, 8.54], [-1.22, 1.73, 8.54], [-2.45, 4.38, 9.32], [-4.9, 6.01, 9.32], [-4.9, 3.47, 10.23], [-2.45, 6.93, 10.23], [-2.45, 2.59, 11.07], [-4.9, 0.88, 11.07], [-3.67, 5.2, 11.94], [-1.22, 5.2, 11.94], [-2.45, 0.87, 12.8], [-4.9, 2.6, 12.8], [-4.9, 0.0, 13.67], [-2.45, 3.46, 13.67], [-2.45, 6.06, 14.58], [-4.9, 4.34, 14.54], [-3.65, 1.7, 15.4], [-1.26, 1.69, 15.4], [-2.43, 4.34, 16.32], [-4.91, 6.1, 16.33], [-4.89, 3.39, 17.09], [-2.48, 0.02, 17.21], [-2.34, 2.58, 18.17], [-4.96, 0.91, 18.28], [-3.58, 5.01, 18.84], [-1.2, 5.1, 18.75], [-1.96, 0.78, 19.81], [-6.64, 3.24, 20.12], [-19.59, 0.01, 6.74], [-17.15, 3.45, 6.75], [-17.15, 6.1, 7.66], [-0.0, 4.29, 7.65], [-18.37, 1.73, 8.54], [-15.92, 1.73, 8.54], [-17.15, 4.38, 9.32], [-0.0, 6.01, 9.32], [-0.0, 3.47, 10.23], [-17.15, 6.93, 10.23], [-17.15, 2.59, 11.07], [-19.59, 0.88, 11.07], [-18.37, 5.2, 11.94], [-15.92, 5.2, 11.94], [-17.14, 0.87, 12.8], [0.0, 2.6, 12.8], [0.0, 0.0, 13.67], [-17.14, 3.46, 13.67], [-17.15, 6.05, 14.5], [-0.0, 4.34, 14.51], [-18.35, 1.7, 15.35], [-15.93, 1.71, 15.36], [-17.13, 4.31, 16.23], [-0.04, 6.02, 16.27], [-19.58, 3.37, 17.04], [-17.16, 6.91, 17.06], [-17.11, 2.52, 17.99], [-19.57, 0.86, 18.16], [-18.25, 5.01, 18.63], [-15.89, 5.11, 18.65], [-17.06, 0.83, 19.61], [-19.47, 2.71, 19.67], [-17.25, 5.18, 31.66], [-11.99, 1.71, 31.66], [-13.41, 5.18, 30.58], [-15.83, 1.71, 30.58], [-11.35, 3.45, 29.45], [-11.35, 6.91, 29.45], [-15.74, 5.18, 28.59], [-13.5, 1.71, 28.59], [-12.38, 5.18, 27.35], [-16.86, 1.71, 27.35], [-16.94, 5.15, 24.8], [-12.31, 1.96, 25.27], [-13.34, 5.32, 23.49], [-16.08, 1.6, 23.87], [-11.16, 3.55, 23.08], [-11.37, 0.27, 23.2], [-14.8, 6.59, 20.52], [-13.37, 1.89, 22.26], [-12.08, 3.88, 20.4], [-16.93, 3.47, 20.6], [-4.18, 5.18, 31.66], [-18.52, 1.71, 31.66], [-0.35, 5.18, 30.58], [-2.77, 1.71, 30.58], [-17.89, 3.45, 29.45], [-17.88, 6.91, 29.45], [-2.68, 5.18, 28.59], [-0.43, 1.71, 28.59], [-18.92, 5.18, 27.35], [-3.79, 1.71, 27.35], [-3.78, 5.03, 25.35], [-19.1, 1.7, 25.42], [-0.5, 5.15, 24.05], [-2.86, 1.64, 24.1], [-18.19, 3.23, 23.19], [-18.28, 0.17, 23.21], [-2.71, 5.18, 22.14], [-0.77, 1.92, 22.12], [-19.2, 6.39, 20.57], [-3.96, 2.65, 20.33], [-10.72, 5.18, 31.66], [-5.46, 1.71, 31.66], [-6.88, 5.18, 30.58], [-9.3, 1.71, 30.58], [-4.82, 3.45, 29.45], [-4.82, 6.91, 29.45], [-9.21, 5.18, 28.59], [-6.96, 1.71, 28.59], [-5.85, 5.18, 27.35], [-10.32, 1.71, 27.35], [-10.29, 5.35, 25.08], [-5.82, 1.65, 25.35], [-6.86, 5.06, 23.95], [-9.22, 1.79, 24.08], [-4.81, 3.35, 23.15], [-4.81, 6.73, 23.32], [-8.72, 4.28, 21.5], [-6.85, 1.55, 22.28], [-5.26, 6.3, 20.55], [-9.98, 0.22, 20.63]], "relaxed_positions_A": [[-14.7, 0.01, 6.74], [-12.25, 3.45, 6.75], [-12.25, 6.1, 7.66], [-14.7, 4.29, 7.65], [-13.47, 1.73, 8.54], [-11.02, 1.73, 8.54], [-12.25, 4.38, 9.32], [-14.7, 6.01, 9.32], [-14.7, 3.47, 10.23], [-12.25, 6.93, 10.23], [-12.25, 2.59, 11.07], [-14.7, 0.88, 11.07], [-13.47, 5.2, 11.94], [-11.02, 5.2, 11.94], [-12.25, 0.87, 12.8], [-14.7, 2.6, 12.8], [-14.7, 0.0, 13.67], [-12.25, 3.46, 13.67], [-12.24, 6.05, 14.53], [-14.7, 4.34, 14.53], [-13.47, 1.74, 15.36], [-11.01, 1.75, 15.38], [-12.27, 4.37, 16.25], [-14.71, 6.01, 16.24], [-14.68, 3.4, 17.09], [-12.29, 0.07, 17.07], [-12.22, 2.57, 18.05], [-14.72, 0.87, 18.05], [-13.48, 5.23, 18.7], [-10.99, 5.34, 18.69], [-12.43, 0.85, 19.75], [-14.55, 2.52, 19.7], [-9.8, 0.01, 6.74], [-7.35, 3.45, 6.75], [-7.35, 6.1, 7.66], [-9.8, 4.29, 7.65], [-8.57, 1.73, 8.54], [-6.12, 1.73, 8.54], [-7.35, 4.38, 9.32], [-9.8, 6.01, 9.32], [-9.8, 3.47, 10.23], [-7.35, 6.93, 10.23], [-7.35, 2.59, 11.07], [-9.8, 0.88, 11.07], [-8.57, 5.2, 11.94], [-6.12, 5.2, 11.94], [-7.35, 0.87, 12.8], [-9.8, 2.6, 12.8], [-9.8, 0.0, 13.67], [-7.35, 3.46, 13.67], [-7.34, 6.06, 14.56], [-9.8, 4.35, 14.52], [-8.57, 1.74, 15.41], [-6.14, 1.71, 15.4], [-7.36, 4.39, 16.28], [-9.82, 6.11, 16.27], [-9.82, 3.52, 17.08], [-7.37, 0.01, 17.16], [-7.46, 2.56, 18.04], [-9.83, 0.94, 18.0], [-8.56, 5.17, 18.98], [-6.19, 5.09, 18.78], [-7.4, 0.8, 19.81], [-9.75, 2.76, 19.65], [-4.9, 0.01, 6.74], [-2.45, 3.45, 6.75], [-2.45, 6.1, 7.66], [-4.9, 4.29, 7.65], [-3.68, 1.73, 8.54], [-1.22, 1.73, 8.54], [-2.45, 4.38, 9.32], [-4.9, 6.01, 9.32], [-4.9, 3.47, 10.23], [-2.45, 6.93, 10.23], [-2.45, 2.59, 11.07], [-4.9, 0.88, 11.07], [-3.67, 5.2, 11.94], [-1.22, 5.2, 11.94], [-2.45, 0.87, 12.8], [-4.9, 2.6, 12.8], [-4.9, 0.0, 13.67], [-2.45, 3.46, 13.67], [-2.46, 6.06, 14.57], [-4.9, 4.36, 14.54], [-3.67, 1.72, 15.4], [-1.25, 1.7, 15.39], [-2.43, 4.35, 16.3], [-4.91, 6.1, 16.31], [-4.91, 3.44, 17.06], [-2.48, 0.06, 17.17], [-2.39, 2.59, 18.17], [-4.95, 1.0, 18.26], [-3.56, 5.1, 18.75], [-1.23, 5.13, 18.72], [-2.22, 0.75, 19.8], [-6.83, 3.07, 20.22], [-19.59, 0.01, 6.74], [-17.15, 3.45, 6.75], [-17.15, 6.1, 7.66], [-0.0, 4.29, 7.65], [-18.37, 1.73, 8.54], [-15.92, 1.73, 8.54], [-17.15, 4.38, 9.32], [-0.0, 6.01, 9.32], [-0.0, 3.47, 10.23], [-17.15, 6.93, 10.23], [-17.15, 2.59, 11.07], [-19.59, 0.88, 11.07], [-18.37, 5.2, 11.94], [-15.92, 5.2, 11.94], [-17.14, 0.87, 12.8], [0.0, 2.6, 12.8], [0.0, 0.0, 13.67], [-17.14, 3.46, 13.67], [-17.14, 6.04, 14.52], [-0.01, 4.34, 14.55], [-18.36, 1.7, 15.38], [-15.93, 1.71, 15.39], [-17.15, 4.29, 16.26], [-0.04, 6.0, 16.26], [-19.59, 3.36, 17.09], [-17.17, 6.89, 17.09], [-17.12, 2.5, 18.03], [-19.58, 0.86, 18.16], [-18.3, 5.01, 18.7], [-15.93, 5.11, 18.69], [-17.16, 0.78, 19.67], [-19.44, 2.54, 19.74], [-17.36, 5.12, 31.88], [-12.11, 1.65, 31.88], [-13.53, 5.12, 30.8], [-15.95, 1.65, 30.8], [-11.47, 3.39, 29.67], [-11.47, 6.86, 29.67], [-15.86, 5.12, 28.81], [-13.61, 1.65, 28.8], [-12.5, 5.12, 27.56], [-16.97, 1.65, 27.56], [-17.03, 5.23, 24.64], [-12.34, 1.83, 25.38], [-13.41, 5.22, 23.56], [-16.17, 1.67, 23.9], [-11.21, 3.46, 23.16], [-11.43, 0.16, 23.28], [-14.87, 6.61, 20.54], [-13.39, 1.81, 22.35], [-12.13, 3.82, 20.44], [-16.95, 3.46, 20.61], [-4.3, 5.12, 31.88], [-18.64, 1.65, 31.88], [-0.47, 5.12, 30.8], [-2.88, 1.65, 30.8], [-18.0, 3.39, 29.67], [-18.0, 6.86, 29.67], [-2.79, 5.12, 28.81], [-0.55, 1.65, 28.8], [-19.03, 5.12, 27.56], [-3.91, 1.65, 27.56], [-3.93, 4.98, 25.59], [-19.1, 1.72, 25.48], [-0.43, 5.17, 24.2], [-2.93, 1.53, 24.34], [-18.3, 3.19, 23.15], [-18.38, 0.27, 23.11], [-2.81, 4.99, 22.58], [-0.99, 1.93, 22.16], [-19.39, 6.41, 20.57], [-4.08, 2.87, 20.28], [-10.83, 5.12, 31.88], [-5.58, 1.65, 31.88], [-7.0, 5.12, 30.8], [-9.41, 1.65, 30.8], [-4.94, 3.39, 29.67], [-4.94, 6.86, 29.67], [-9.33, 5.12, 28.81], [-7.08, 1.65, 28.8], [-5.97, 5.12, 27.56], [-10.44, 1.65, 27.56], [-10.45, 5.23, 25.2], [-5.91, 1.55, 25.57], [-6.92, 4.98, 24.06], [-9.28, 1.66, 24.17], [-4.88, 3.24, 23.45], [-4.87, 6.68, 23.49], [-8.79, 4.23, 21.63], [-6.86, 1.45, 22.43], [-4.88, 6.53, 20.57], [-9.95, 0.18, 20.63]], "largest_force_eV_per_A": 0.057}, "notes_on_the_results": {"warnings": ["The joined cell has rearranged, moving an atom of V in V₃Sb by 2.0 Å and an atom of Te in NbTe₄ by 2.6 Å, and another search could end elsewhere.", "The crystals have begun to react or mix, and the values include that. These atoms have lost at least half of their shortest bonds to their own crystal, and are bonded to the other: 1 Te of NbTe₄ (from Nb to V) and 3 Te of NbTe₄ (from Te to V).", "Alone, the slab of V₃Sb has rearranged, moving an atom of V by 3.1 Å. Its bare levels are that slab's, and the work is measured against it.", "In the joined cell, through much of the slab of NbTe₄, some distances between neighbours have changed by about 0.4 Å beyond any strain, so it may no longer have the structure that is named."]}, "run_times": ["structure search with the learned potential PET-MAD and D3 (188 atoms): 433 s on 16 vCPUs (Intel Xeon).", "r²SCAN+rVV10 relaxation of a slab in our DFT code, 5 runs (60 to 188 atoms): 57 to 3,447 s each on 16 vCPUs (AMD EPYC, Intel Xeon).", "r²SCAN+rVV10 single point of a slab in our DFT code, 2 runs (188 atoms): 458 to 540 s each on 60 vCPUs (Intel Xeon).", "r²SCAN+rVV10 single point of a slab in our DFT code, 3 runs (60 to 128 atoms): 59 to 319 s each on 16 vCPUs (AMD EPYC)."]}